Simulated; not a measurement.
{"material": "amorphous In₉₁Mg₉ oxide", "nominal_atomic_percent": {"In": 37.07, "Mg": 3.67, "O": 59.27}, "how_its_cells_were_made": "The learned potential PET-MAD-S 1.6 cooled 6 melts of about 102 atoms (starting temperature 3000 to 3400 K) at 67 to 220 K/ps, with its pressure corrected to DFT's, to 45% of their starting temperature, and then to 300 K in a few ps. VASP, in r²SCAN+rVV10 without spin, then relaxed each glass's atoms and volume at 0 K. Springs kept the hot anions from pairing. So fast a quench leaves more disorder than a real glass has, and the composition may really crystallise or unmix.", "cell": "Number 4 of 6. One cell's values scatter about the glass's.", "atoms_in_the_cell": {"In": 36, "Mg": 4, "O": 58}, "structure": {"method": "A learned potential's quench, last relaxed in r²SCAN+rVV10 by our DFT code.", "cubic_cell_side_angstrom": 10.979, "positions_angstrom": {"In": [[3.07, 9.01, 8.89], [7.86, 7.81, 1.94], [7.99, 7.96, 9.0], [2.11, 7.71, 2.61], [0.24, 4.92, 1.29], [6.08, 2.19, 6.42], [2.51, 5.95, 9.53], [0.12, 7.46, 7.48], [5.28, 6.67, 0.3], [2.96, 7.49, 5.94], [10.68, 2.66, 6.73], [5.58, 1.9, 2.85], [3.34, 3.45, 1.52], [5.59, 6.06, 7.55], [8.19, 4.96, 6.02], [8.23, 2.38, 0.29], [9.26, 10.55, 10.67], [2.89, 4.29, 6.71], [10.41, 9.79, 2.95], [9.03, 1.7, 4.01], [4.98, 8.72, 2.8], [6.1, 0.39, 8.9], [1.66, 2.35, 4.01], [5.13, 3.62, 9.86], [5.22, 5.6, 3.85], [8.57, 4.91, 9.48], [8.77, 10.59, 7.17], [0.52, 2.86, 9.69], [8.1, 4.64, 2.44], [10.82, 8.04, 10.74], [5.69, 9.26, 6.48], [3.41, 0.91, 10.45], [8.52, 7.93, 5.17], [2.94, 10.59, 3.9], [0.23, 5.41, 4.57], [3.09, 1.14, 7.24]], "Mg": [[0.62, 10.16, 5.88], [5.92, 10.43, 0.69], [0.5, 1.02, 1.2], [7.07, 10.48, 3.93]], "O": [[4.81, 2.11, 0.67], [4.99, 0.2, 6.93], [4.44, 7.95, 7.5], [2.33, 10.95, 8.87], [3.7, 7.49, 10.22], [1.17, 3.75, 5.46], [1.98, 0.67, 5.48], [4.05, 4.89, 0.14], [10.02, 8.92, 6.31], [9.3, 4.34, 0.45], [1.24, 7.81, 9.32], [4.17, 9.05, 4.83], [8.69, 10.87, 2.98], [1.82, 6.03, 7.34], [5.67, 10.81, 2.59], [6.91, 9.51, 8.29], [10.16, 0.75, 6.01], [10.04, 5.0, 2.98], [4.71, 10.33, 10.15], [1.88, 2.05, 0.26], [10.12, 1.55, 10.81], [1.57, 2.63, 7.87], [6.82, 8.34, 3.71], [4.17, 6.79, 2.47], [7.36, 7.03, 6.76], [6.7, 6.3, 9.47], [6.94, 5.99, 1.47], [9.32, 3.36, 5.25], [8.79, 8.42, 0.14], [6.83, 1.49, 4.58], [4.03, 2.69, 6.07], [1.12, 4.7, 10.4], [9.9, 3.57, 8.45], [9.49, 7.92, 3.26], [4.32, 5.8, 5.72], [1.78, 8.88, 6.92], [10.97, 10.04, 0.9], [1.83, 6.66, 4.36], [6.1, 8.53, 0.96], [9.9, 6.21, 5.97], [7.26, 5.41, 4.21], [7.76, 2.59, 2.31], [0.03, 1.39, 3.06], [4.07, 4.86, 8.44], [7.55, 1.29, 7.69], [6.63, 4.17, 7.09], [7.14, 3.47, 9.95], [1.12, 9.44, 4.0], [4.87, 3.82, 2.95], [0.75, 6.96, 1.28], [7.52, 9.82, 5.67], [9.64, 9.65, 8.89], [7.38, 0.46, 10.8], [9.66, 6.69, 9.05], [4.52, 1.92, 8.88], [1.66, 4.01, 2.56], [3.28, 1.5, 3.03], [3.12, 9.45, 2.11]]}}, "density": {"method": "The volume that VASP's r²SCAN+rVV10 gave after the learned potential's quench.", "known_error": "It was 4% from the measured density (root mean square) in 45 oxide glasses and dense films.", "g_per_cm3": 6.47}, "thermal_conductivity": {"method": "Calculated by the harmonic theory of Allen and Feldman, in r²SCAN+rVV10 without spin, by our plane-wave PAW DFT code. That relaxed the cell's atoms again at its volume, to 0.003 eV/Å, and found its force constants by perturbation theory, at 500 eV and Γ. They were interpolated to 4×4×4 wavevectors, with the long-ranged forces of the Born charges. A mode's diffusivity sums its couplings to the others by the heat flux, and we gave that sum's delta function a Gaussian's standard deviation of 1 meV, which is four spacings of the lower half of the modes. The modes have Bose–Einstein statistics, and the structure is frozen at every temperature. Anharmonicity, the long free paths of sound waves, any electrons' heat and a film's interfaces are left out.", "known_error": "It usually reads low, and it failed its check on films. For about 55 bulk oxide glasses at room temperature, it gave a median 0.8 of the measured value, and 0.65 to 1.1 for eight in ten. About a quarter of those were measured as diffusivities, which we multiplied by our own heat capacities. For 19 oxide and nitride films the median was 0.8 too, but that range was 0.5 to 1.6, and it predicted the changes between one laboratory's films no better than assuming none. In–Zn and In–Ga–Zn oxides read 0.45 to 0.75, and no oxide of Hf or Zr could be checked. Other temperatures are nearly unchecked, and the cold values can be much lower still, as Si₃N₄'s was at 100 K.", "at_300_k_w_per_m_k": 0.736, "along_x_y_and_z_at_300_k_w_per_m_k": [0.772, 0.756, 0.679], "by_temperature_w_per_m_k": {"100 K": 0.433, "150 K": 0.555, "200 K": 0.639, "250 K": 0.696, "300 K": 0.736, "400 K": 0.783, "500 K": 0.809, "600 K": 0.824}}, "dielectric_response": {"method": "Perturbation theory in r²SCAN+rVV10 by our DFT code, on a shifted 2×2×2 mesh, with the ions' part from the harmonic modes at Γ. One soft mode can dominate that part in a cell.", "known_error": "These weren't themselves checked against measurements. In 356 oxide cells both constants were a median 2% above those of a method in VASP, whose static constant erred by about 25% against measured oxides. That one was 1.6 to 1.8 times too high for five of nine films with much La or Zr, and only 0.4 to 0.6 of the four highest measured constants, those of Nb₂O₅, SrTa₂O₆, LaLuO₃ and a bismuth borate.", "electronic_dielectric_constant": 4.36, "static_dielectric_constant": 15.9, "mean_born_charges_e": {"In": 3.2, "Mg": 2.02, "O": -2.12}}, "notes_on_the_results": {"remarks": ["3 of the 6 melts showed Bragg peaks at first, and ended amorphous only when cooled again, faster."]}, "run_times": ["r²SCAN+rVV10 relaxation, perturbation theory with a field and Allen–Feldman sums in our DFT code (98 atoms): 639 s on 16 vCPUs (AMD EPYC)."]}